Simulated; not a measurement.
{"series": "XPS shifts: added H atoms in amorphous In–Ga–Zn oxides in which Zn is 5/6 of the cations", "what_changes": "how much of the rest is Ga, in place of In, and the rate of cooling where the members' names differ in it", "about": "These values are gathered from the members' own records, and the series may have further members that aren't given here. A pair of members is compared in the methods that have both. The methods disagree on it if two put it in opposite orders, each by more than any stated margin, and it's otherwise too close to tell if one is within that margin. Signs are counted likewise. A percentage is null where the mean size is within the margin. Agreement between methods doesn't show that they're right.", "quantities": [{"quantity": "the mean over a film of the O 1s shift of a hydroxyl's O at charge +1, with the hole, in eV", "methods_and_checks": ["Plane-wave PAW DFT in VASP 6.6.1, with the potentials In_d, Ga_d_GW, Zn, O and H, at 450 eV, in a periodic amorphous cell of about 72 metal atoms, made self-consistent at the one k-point (¼, ¼, ¼). Each run begins with a rough one in PBEsol, which in a charged cell gives a BRMIX warning, as it starts from neutral atoms. Every run is a single point at a structure that r²SCAN relaxed in our DFT code, in a cell that a learned potential had quenched. A defect's structure is a minimum from a search about one site. It needn't be the lowest there, nor its charge the stable one. The cell has one defect for about 100 O, and a uniform background cancels any charge. Its O are matched to the perfect film's by the least movement, which also names any vacant site, and a distance from the defect is from the nearest of that site and its H. r²SCAN and LAK are meta-GGAs, and HSE06 is a screened hybrid. A shift is a core electron's binding energy, as XPS sees it, less its element's mean in the perfect cell. An initial-state shift has no hole, and is that of the depth of r²SCAN's 1s level, for the metals too. A shift with the hole comes from the cost in total energy of taking an electron from one atom's O 1s, In 3d, Ga 2p or Zn 2p shell and out of the cell, while the valence electrons relax, without spin, and the atoms and the other core electrons are held. That cost less the 1s level's depth is set against its mean over eight O, or two atoms of that metal, drawn at random from the perfect cell, and the difference is added to the initial-state shift. A defect's cell is aligned with the perfect one on the levels of the half of the atoms that lie furthest from the defect. The atoms described are any hydroxyl's O, the nearest metal to any H on metal and, where electrons are trapped, the nearby metal or pair of metals whose spheres gain most s electrons in r²SCAN. Beside an H, those must also match the metals that hold the electrons in our DFT code. If that leaves no O or no metal, the most changed one is added, which is that within 4 Å whose 1s level the defect moves most, up or down. In, Ga and Zn count as bonded to O within 2.65, 2.35 and 2.5 Å, and to H within 2.45, 2.2 and 2.25, and H to O within 1.3. An initial-state shift can have the wrong sign beside a defect: in our first 450 or so defects, r²SCAN's hole added 0.4 to 1.0 eV at a hydroxyl, and took 0.3 to 1.0 eV from a metal with trapped electrons, 0.2 ± 0.1 from a hydride's metal and 0.1 ± 0.2 from an O beside a vacancy. Beside a charged defect that was alone, with no free carriers, the shifts would be roughly 0.2 eV higher for each positive charge and lower for each negative one, which can be 100% of them, and that isn't added. The few drawn atoms leave the zero of the shifts with a hole unsure by about 0.04 eV, or 8% of a shift of 0.5 eV. In five defects' cells, a cutoff of 600 eV or four k-points moved r²SCAN's shifts by at most 0.01 eV, or 2% of their mean size. Between gases, such shifts were within about 5% of those of PySCF with all electrons, though each metal had only two or three gases. No larger cell was tried, and no second code has repeated a film. Against hydroxyls' measured O 1s shifts in eight crystalline hydroxides and oxyhydroxides, r²SCAN's were 14% (0.16 eV) off on average, mostly too small, which passes our bar of 25%. LAK's and HSE06's were 12% off. In amorphous InGaZnO₄, ZnGa₂O₄ and ZnAl₂O₄, seven separations of O 1s from a metal's line, less the same in that metal's own oxide, were 92% (0.23 eV) off in r²SCAN, which misses that bar, though the sources themselves scatter by 0.1 to 0.3 eV. The shifts of metal–metal bonds in GaSe and InSe had the right sign and were 33% too small, but are too few for a test. No shift at a vacancy or a hydride was checked. Sites with no such form, which can be most of them, give no value. Two sites that lead to one form count once, and a quantity is over those that have it in all its methods. The methods share their atoms, so they can agree on a difference that is only the sample's scatter."], "members": [{"member": "In:Ga:Zn = 1:0:5, cooled at 30 K/ps", "note": "Over 27 values, with a standard error of about 0.08. In 12, the form leaves a lasting rearrangement of the film. In 8, the form lies over another that a wider search found at its site.", "r²SCAN": 1.48, "LAK": 1.63, "HSE06": 1.52}, {"member": "In:Ga:Zn = 0:1:5, cooled at 30 K/ps", "note": "Over 28 values, with a standard error of about 0.08. In 10, the form leaves a lasting rearrangement of the film. In 2, the form lies over another that a wider search found at its site.", "r²SCAN": 1.48, "LAK": 1.61, "HSE06": 1.51}], "agreement": {"margin": 0.11, "all methods": {"on_each_member's_sign": {"agree": 2, "disagree": 0}, "on_each_pair's_order": {"agree": 0, "disagree": 0, "too_close_to_tell": 1}}, "LAK against r²SCAN": {"on_each_member's_sign": {"agree": 2, "disagree": 0}, "on_each_pair's_order": {"agree": 0, "disagree": 0, "too_close_to_tell": 1}, "mean_difference": 0.14, "mean_absolute_difference_as_percent_of_the_mean_size": 9.5, "mean_absolute_difference_in_changes_between_members_as_percent_of_their_mean_size": null}, "HSE06 against r²SCAN": {"on_each_member's_sign": {"agree": 2, "disagree": 0}, "on_each_pair's_order": {"agree": 0, "disagree": 0, "too_close_to_tell": 1}, "mean_difference": 0.035, "mean_absolute_difference_as_percent_of_the_mean_size": 2.4, "mean_absolute_difference_in_changes_between_members_as_percent_of_their_mean_size": null}}}, {"quantity": "the mean over a film of the O 1s shift of a hydroxyl's O at charge −1 (with two electrons trapped on metals), with the hole, in eV", "methods_and_checks": ["Plane-wave PAW DFT in VASP 6.6.1, with the potentials In_d, Ga_d_GW, Zn, O and H, at 450 eV, in a periodic amorphous cell of about 72 metal atoms, made self-consistent at the one k-point (¼, ¼, ¼). Each run begins with a rough one in PBEsol, which in a charged cell gives a BRMIX warning, as it starts from neutral atoms. Every run is a single point at a structure that r²SCAN relaxed in our DFT code, in a cell that a learned potential had quenched. A defect's structure is a minimum from a search about one site. It needn't be the lowest there, nor its charge the stable one. The cell has one defect for about 100 O, and a uniform background cancels any charge. Its O are matched to the perfect film's by the least movement, which also names any vacant site, and a distance from the defect is from the nearest of that site and its H. r²SCAN and LAK are meta-GGAs, and HSE06 is a screened hybrid. A shift is a core electron's binding energy, as XPS sees it, less its element's mean in the perfect cell. An initial-state shift has no hole, and is that of the depth of r²SCAN's 1s level, for the metals too. A shift with the hole comes from the cost in total energy of taking an electron from one atom's O 1s, In 3d, Ga 2p or Zn 2p shell and out of the cell, while the valence electrons relax, without spin, and the atoms and the other core electrons are held. That cost less the 1s level's depth is set against its mean over eight O, or two atoms of that metal, drawn at random from the perfect cell, and the difference is added to the initial-state shift. A defect's cell is aligned with the perfect one on the levels of the half of the atoms that lie furthest from the defect. The atoms described are any hydroxyl's O, the nearest metal to any H on metal and, where electrons are trapped, the nearby metal or pair of metals whose spheres gain most s electrons in r²SCAN. Beside an H, those must also match the metals that hold the electrons in our DFT code. If that leaves no O or no metal, the most changed one is added, which is that within 4 Å whose 1s level the defect moves most, up or down. In, Ga and Zn count as bonded to O within 2.65, 2.35 and 2.5 Å, and to H within 2.45, 2.2 and 2.25, and H to O within 1.3. An initial-state shift can have the wrong sign beside a defect: in our first 450 or so defects, r²SCAN's hole added 0.4 to 1.0 eV at a hydroxyl, and took 0.3 to 1.0 eV from a metal with trapped electrons, 0.2 ± 0.1 from a hydride's metal and 0.1 ± 0.2 from an O beside a vacancy. Beside a charged defect that was alone, with no free carriers, the shifts would be roughly 0.2 eV higher for each positive charge and lower for each negative one, which can be 100% of them, and that isn't added. The few drawn atoms leave the zero of the shifts with a hole unsure by about 0.04 eV, or 8% of a shift of 0.5 eV. In five defects' cells, a cutoff of 600 eV or four k-points moved r²SCAN's shifts by at most 0.01 eV, or 2% of their mean size. Between gases, such shifts were within about 5% of those of PySCF with all electrons, though each metal had only two or three gases. No larger cell was tried, and no second code has repeated a film. Against hydroxyls' measured O 1s shifts in eight crystalline hydroxides and oxyhydroxides, r²SCAN's were 14% (0.16 eV) off on average, mostly too small, which passes our bar of 25%. LAK's and HSE06's were 12% off. In amorphous InGaZnO₄, ZnGa₂O₄ and ZnAl₂O₄, seven separations of O 1s from a metal's line, less the same in that metal's own oxide, were 92% (0.23 eV) off in r²SCAN, which misses that bar, though the sources themselves scatter by 0.1 to 0.3 eV. The shifts of metal–metal bonds in GaSe and InSe had the right sign and were 33% too small, but are too few for a test. No shift at a vacancy or a hydride was checked. Sites with no such form, which can be most of them, give no value. Two sites that lead to one form count once, and a quantity is over those that have it in all its methods. The methods share their atoms, so they can agree on a difference that is only the sample's scatter."], "members": [{"member": "In:Ga:Zn = 1:0:5, cooled at 30 K/ps", "note": "Over 24 values, with a standard error of about 0.10. In 24, the form is of a sort that in HSE06 is almost never as stable as charge +1, except in Ga-rich films with no In. In 19, the form is shallow in r²SCAN, and may ionise in a larger cell. In 11, the form leaves a lasting rearrangement of the film. In 5, the form lies over another that a wider search found at its site.", "r²SCAN": 1.11, "LAK": 1.23, "HSE06": 1.1}, {"member": "In:Ga:Zn = 0:1:5, cooled at 30 K/ps", "note": "Over 30 values, with a standard error of about 0.08. In 21, the form leaves a lasting rearrangement of the film. In 30, the form is of a sort that in HSE06 is almost never as stable as charge +1, except in Ga-rich films with no In. In 6, the form lies over another that a wider search found at its site. In 14, the form is shallow in r²SCAN, and may ionise in a larger cell.", "r²SCAN": 1.11, "LAK": 1.22, "HSE06": 1.11}], "agreement": {"margin": 0.15, "all methods": {"on_each_member's_sign": {"agree": 2, "disagree": 0}, "on_each_pair's_order": {"agree": 0, "disagree": 0, "too_close_to_tell": 1}}, "LAK against r²SCAN": {"on_each_member's_sign": {"agree": 2, "disagree": 0}, "on_each_pair's_order": {"agree": 0, "disagree": 0, "too_close_to_tell": 1}, "mean_difference": 0.115, "mean_absolute_difference_as_percent_of_the_mean_size": 10.4, "mean_absolute_difference_in_changes_between_members_as_percent_of_their_mean_size": null}, "HSE06 against r²SCAN": {"on_each_member's_sign": {"agree": 2, "disagree": 0}, "on_each_pair's_order": {"agree": 0, "disagree": 0, "too_close_to_tell": 1}, "mean_difference": -0.005, "mean_absolute_difference_as_percent_of_the_mean_size": 0.5, "mean_absolute_difference_in_changes_between_members_as_percent_of_their_mean_size": null}}}, {"quantity": "the mean over a film of the O 1s shift of the most changed O within 4 Å at charge −1, with the hole, in eV", "methods_and_checks": ["Plane-wave PAW DFT in VASP 6.6.1, with the potentials In_d, Ga_d_GW, Zn, O and H, at 450 eV, in a periodic amorphous cell of about 72 metal atoms, made self-consistent at the one k-point (¼, ¼, ¼). Each run begins with a rough one in PBEsol, which in a charged cell gives a BRMIX warning, as it starts from neutral atoms. Every run is a single point at a structure that r²SCAN relaxed in our DFT code, in a cell that a learned potential had quenched. A defect's structure is a minimum from a search about one site. It needn't be the lowest there, nor its charge the stable one. The cell has one defect for about 100 O, and a uniform background cancels any charge. Its O are matched to the perfect film's by the least movement, which also names any vacant site, and a distance from the defect is from the nearest of that site and its H. r²SCAN and LAK are meta-GGAs, and HSE06 is a screened hybrid. A shift is a core electron's binding energy, as XPS sees it, less its element's mean in the perfect cell. An initial-state shift has no hole, and is that of the depth of r²SCAN's 1s level, for the metals too. A shift with the hole comes from the cost in total energy of taking an electron from one atom's O 1s, In 3d, Ga 2p or Zn 2p shell and out of the cell, while the valence electrons relax, without spin, and the atoms and the other core electrons are held. That cost less the 1s level's depth is set against its mean over eight O, or two atoms of that metal, drawn at random from the perfect cell, and the difference is added to the initial-state shift. A defect's cell is aligned with the perfect one on the levels of the half of the atoms that lie furthest from the defect. The atoms described are any hydroxyl's O, the nearest metal to any H on metal and, where electrons are trapped, the nearby metal or pair of metals whose spheres gain most s electrons in r²SCAN. Beside an H, those must also match the metals that hold the electrons in our DFT code. If that leaves no O or no metal, the most changed one is added, which is that within 4 Å whose 1s level the defect moves most, up or down. In, Ga and Zn count as bonded to O within 2.65, 2.35 and 2.5 Å, and to H within 2.45, 2.2 and 2.25, and H to O within 1.3. An initial-state shift can have the wrong sign beside a defect: in our first 450 or so defects, r²SCAN's hole added 0.4 to 1.0 eV at a hydroxyl, and took 0.3 to 1.0 eV from a metal with trapped electrons, 0.2 ± 0.1 from a hydride's metal and 0.1 ± 0.2 from an O beside a vacancy. Beside a charged defect that was alone, with no free carriers, the shifts would be roughly 0.2 eV higher for each positive charge and lower for each negative one, which can be 100% of them, and that isn't added. The few drawn atoms leave the zero of the shifts with a hole unsure by about 0.04 eV, or 8% of a shift of 0.5 eV. In five defects' cells, a cutoff of 600 eV or four k-points moved r²SCAN's shifts by at most 0.01 eV, or 2% of their mean size. Between gases, such shifts were within about 5% of those of PySCF with all electrons, though each metal had only two or three gases. No larger cell was tried, and no second code has repeated a film. Against hydroxyls' measured O 1s shifts in eight crystalline hydroxides and oxyhydroxides, r²SCAN's were 14% (0.16 eV) off on average, mostly too small, which passes our bar of 25%. LAK's and HSE06's were 12% off. In amorphous InGaZnO₄, ZnGa₂O₄ and ZnAl₂O₄, seven separations of O 1s from a metal's line, less the same in that metal's own oxide, were 92% (0.23 eV) off in r²SCAN, which misses that bar, though the sources themselves scatter by 0.1 to 0.3 eV. The shifts of metal–metal bonds in GaSe and InSe had the right sign and were 33% too small, but are too few for a test. No shift at a vacancy or a hydride was checked. Sites with no such form, which can be most of them, give no value. Two sites that lead to one form count once, and a quantity is over those that have it in all its methods. The methods share their atoms, so they can agree on a difference that is only the sample's scatter."], "members": [{"member": "In:Ga:Zn = 1:0:5, cooled at 30 K/ps", "note": "Over 24 values, with a standard error of about 0.08. In 24, the form is of a sort that usually isn't the lowest at this charge. In 1, the form lies over another that a wider search found at its site. In 6, the form leaves a lasting rearrangement of the film. In 1, the form relaxes to another structure in HSE06."}, {"member": "In:Ga:Zn = 0:1:5, cooled at 30 K/ps", "note": "Over 27 values, with a standard error of about 0.09. In 10, the form leaves a lasting rearrangement of the film. In 27, the form is of a sort that usually isn't the lowest at this charge.", "r²SCAN": -0.32, "LAK": -0.34, "HSE06": -0.35}]}, {"quantity": "the mean over a film of the Zn 2p shift of a metal with a share of the trapped electrons at charge −1 (with two electrons trapped on metals), with the hole, in eV", "methods_and_checks": ["Plane-wave PAW DFT in VASP 6.6.1, with the potentials In_d, Ga_d_GW, Zn, O and H, at 450 eV, in a periodic amorphous cell of about 72 metal atoms, made self-consistent at the one k-point (¼, ¼, ¼). Each run begins with a rough one in PBEsol, which in a charged cell gives a BRMIX warning, as it starts from neutral atoms. Every run is a single point at a structure that r²SCAN relaxed in our DFT code, in a cell that a learned potential had quenched. A defect's structure is a minimum from a search about one site. It needn't be the lowest there, nor its charge the stable one. The cell has one defect for about 100 O, and a uniform background cancels any charge. Its O are matched to the perfect film's by the least movement, which also names any vacant site, and a distance from the defect is from the nearest of that site and its H. r²SCAN and LAK are meta-GGAs, and HSE06 is a screened hybrid. A shift is a core electron's binding energy, as XPS sees it, less its element's mean in the perfect cell. An initial-state shift has no hole, and is that of the depth of r²SCAN's 1s level, for the metals too. A shift with the hole comes from the cost in total energy of taking an electron from one atom's O 1s, In 3d, Ga 2p or Zn 2p shell and out of the cell, while the valence electrons relax, without spin, and the atoms and the other core electrons are held. That cost less the 1s level's depth is set against its mean over eight O, or two atoms of that metal, drawn at random from the perfect cell, and the difference is added to the initial-state shift. A defect's cell is aligned with the perfect one on the levels of the half of the atoms that lie furthest from the defect. The atoms described are any hydroxyl's O, the nearest metal to any H on metal and, where electrons are trapped, the nearby metal or pair of metals whose spheres gain most s electrons in r²SCAN. Beside an H, those must also match the metals that hold the electrons in our DFT code. If that leaves no O or no metal, the most changed one is added, which is that within 4 Å whose 1s level the defect moves most, up or down. In, Ga and Zn count as bonded to O within 2.65, 2.35 and 2.5 Å, and to H within 2.45, 2.2 and 2.25, and H to O within 1.3. An initial-state shift can have the wrong sign beside a defect: in our first 450 or so defects, r²SCAN's hole added 0.4 to 1.0 eV at a hydroxyl, and took 0.3 to 1.0 eV from a metal with trapped electrons, 0.2 ± 0.1 from a hydride's metal and 0.1 ± 0.2 from an O beside a vacancy. Beside a charged defect that was alone, with no free carriers, the shifts would be roughly 0.2 eV higher for each positive charge and lower for each negative one, which can be 100% of them, and that isn't added. The few drawn atoms leave the zero of the shifts with a hole unsure by about 0.04 eV, or 8% of a shift of 0.5 eV. In five defects' cells, a cutoff of 600 eV or four k-points moved r²SCAN's shifts by at most 0.01 eV, or 2% of their mean size. Between gases, such shifts were within about 5% of those of PySCF with all electrons, though each metal had only two or three gases. No larger cell was tried, and no second code has repeated a film. Against hydroxyls' measured O 1s shifts in eight crystalline hydroxides and oxyhydroxides, r²SCAN's were 14% (0.16 eV) off on average, mostly too small, which passes our bar of 25%. LAK's and HSE06's were 12% off. In amorphous InGaZnO₄, ZnGa₂O₄ and ZnAl₂O₄, seven separations of O 1s from a metal's line, less the same in that metal's own oxide, were 92% (0.23 eV) off in r²SCAN, which misses that bar, though the sources themselves scatter by 0.1 to 0.3 eV. The shifts of metal–metal bonds in GaSe and InSe had the right sign and were 33% too small, but are too few for a test. No shift at a vacancy or a hydride was checked. Sites with no such form, which can be most of them, give no value. Two sites that lead to one form count once, and a quantity is over those that have it in all its methods. The methods share their atoms, so they can agree on a difference that is only the sample's scatter."], "members": [{"member": "In:Ga:Zn = 1:0:5, cooled at 30 K/ps", "note": "Over 30 values, with a standard error of about 0.05. In 30, the form is of a sort that in HSE06 is almost never as stable as charge +1, except in Ga-rich films with no In. In 25, the form is shallow in r²SCAN, and may ionise in a larger cell. In 11, the form leaves a lasting rearrangement of the film. In 6, the form lies over another that a wider search found at its site.", "r²SCAN": 0.02, "LAK": -0.05, "HSE06": -0.05}, {"member": "In:Ga:Zn = 0:1:5, cooled at 30 K/ps", "note": "Over 42 values, with a standard error of about 0.05. In 29, the form leaves a lasting rearrangement of the film. In 42, the form is of a sort that in HSE06 is almost never as stable as charge +1, except in Ga-rich films with no In. In 9, the form lies over another that a wider search found at its site. In 23, the form is shallow in r²SCAN, and may ionise in a larger cell.", "r²SCAN": -0.13, "HSE06": -0.23}]}, {"quantity": "the mean over a film of the Zn 2p shift of the most changed metal within 4 Å at charge +1, with the hole, in eV", "methods_and_checks": ["Plane-wave PAW DFT in VASP 6.6.1, with the potentials In_d, Ga_d_GW, Zn, O and H, at 450 eV, in a periodic amorphous cell of about 72 metal atoms, made self-consistent at the one k-point (¼, ¼, ¼). Each run begins with a rough one in PBEsol, which in a charged cell gives a BRMIX warning, as it starts from neutral atoms. Every run is a single point at a structure that r²SCAN relaxed in our DFT code, in a cell that a learned potential had quenched. A defect's structure is a minimum from a search about one site. It needn't be the lowest there, nor its charge the stable one. The cell has one defect for about 100 O, and a uniform background cancels any charge. Its O are matched to the perfect film's by the least movement, which also names any vacant site, and a distance from the defect is from the nearest of that site and its H. r²SCAN and LAK are meta-GGAs, and HSE06 is a screened hybrid. A shift is a core electron's binding energy, as XPS sees it, less its element's mean in the perfect cell. An initial-state shift has no hole, and is that of the depth of r²SCAN's 1s level, for the metals too. A shift with the hole comes from the cost in total energy of taking an electron from one atom's O 1s, In 3d, Ga 2p or Zn 2p shell and out of the cell, while the valence electrons relax, without spin, and the atoms and the other core electrons are held. That cost less the 1s level's depth is set against its mean over eight O, or two atoms of that metal, drawn at random from the perfect cell, and the difference is added to the initial-state shift. A defect's cell is aligned with the perfect one on the levels of the half of the atoms that lie furthest from the defect. The atoms described are any hydroxyl's O, the nearest metal to any H on metal and, where electrons are trapped, the nearby metal or pair of metals whose spheres gain most s electrons in r²SCAN. Beside an H, those must also match the metals that hold the electrons in our DFT code. If that leaves no O or no metal, the most changed one is added, which is that within 4 Å whose 1s level the defect moves most, up or down. In, Ga and Zn count as bonded to O within 2.65, 2.35 and 2.5 Å, and to H within 2.45, 2.2 and 2.25, and H to O within 1.3. An initial-state shift can have the wrong sign beside a defect: in our first 450 or so defects, r²SCAN's hole added 0.4 to 1.0 eV at a hydroxyl, and took 0.3 to 1.0 eV from a metal with trapped electrons, 0.2 ± 0.1 from a hydride's metal and 0.1 ± 0.2 from an O beside a vacancy. Beside a charged defect that was alone, with no free carriers, the shifts would be roughly 0.2 eV higher for each positive charge and lower for each negative one, which can be 100% of them, and that isn't added. The few drawn atoms leave the zero of the shifts with a hole unsure by about 0.04 eV, or 8% of a shift of 0.5 eV. In five defects' cells, a cutoff of 600 eV or four k-points moved r²SCAN's shifts by at most 0.01 eV, or 2% of their mean size. Between gases, such shifts were within about 5% of those of PySCF with all electrons, though each metal had only two or three gases. No larger cell was tried, and no second code has repeated a film. Against hydroxyls' measured O 1s shifts in eight crystalline hydroxides and oxyhydroxides, r²SCAN's were 14% (0.16 eV) off on average, mostly too small, which passes our bar of 25%. LAK's and HSE06's were 12% off. In amorphous InGaZnO₄, ZnGa₂O₄ and ZnAl₂O₄, seven separations of O 1s from a metal's line, less the same in that metal's own oxide, were 92% (0.23 eV) off in r²SCAN, which misses that bar, though the sources themselves scatter by 0.1 to 0.3 eV. The shifts of metal–metal bonds in GaSe and InSe had the right sign and were 33% too small, but are too few for a test. No shift at a vacancy or a hydride was checked. Sites with no such form, which can be most of them, give no value. Two sites that lead to one form count once, and a quantity is over those that have it in all its methods. The methods share their atoms, so they can agree on a difference that is only the sample's scatter."], "members": [{"member": "In:Ga:Zn = 1:0:5, cooled at 30 K/ps", "note": "Over 25 values, with a standard error of about 0.06. In 11, the form leaves a lasting rearrangement of the film. In 7, the form lies over another that a wider search found at its site.", "r²SCAN": 0.18, "LAK": 0.19, "HSE06": 0.2}, {"member": "In:Ga:Zn = 0:1:5, cooled at 30 K/ps", "note": "Over 22 values, with a standard error of about 0.08. In 8, the form leaves a lasting rearrangement of the film. In 1, the form lies over another that a wider search found at its site.", "r²SCAN": 0.19, "LAK": 0.2, "HSE06": 0.19}], "agreement": {"margin": 0.12, "all methods": {"on_each_member's_sign": {"agree": 2, "disagree": 0}, "on_each_pair's_order": {"agree": 0, "disagree": 0, "too_close_to_tell": 1}}, "LAK against r²SCAN": {"on_each_member's_sign": {"agree": 2, "disagree": 0}, "on_each_pair's_order": {"agree": 0, "disagree": 0, "too_close_to_tell": 1}, "mean_difference": 0.01, "mean_absolute_difference_as_percent_of_the_mean_size": 5.4, "mean_absolute_difference_in_changes_between_members_as_percent_of_their_mean_size": null}, "HSE06 against r²SCAN": {"on_each_member's_sign": {"agree": 2, "disagree": 0}, "on_each_pair's_order": {"agree": 0, "disagree": 0, "too_close_to_tell": 1}, "mean_difference": 0.01, "mean_absolute_difference_as_percent_of_the_mean_size": 5.4, "mean_absolute_difference_in_changes_between_members_as_percent_of_their_mean_size": null}}}, {"quantity": "the mean over a film of the Zn 2p shift of the nearest metal to an H on metal at charge −1, with the hole, in eV", "methods_and_checks": ["Plane-wave PAW DFT in VASP 6.6.1, with the potentials In_d, Ga_d_GW, Zn, O and H, at 450 eV, in a periodic amorphous cell of about 72 metal atoms, made self-consistent at the one k-point (¼, ¼, ¼). Each run begins with a rough one in PBEsol, which in a charged cell gives a BRMIX warning, as it starts from neutral atoms. Every run is a single point at a structure that r²SCAN relaxed in our DFT code, in a cell that a learned potential had quenched. A defect's structure is a minimum from a search about one site. It needn't be the lowest there, nor its charge the stable one. The cell has one defect for about 100 O, and a uniform background cancels any charge. Its O are matched to the perfect film's by the least movement, which also names any vacant site, and a distance from the defect is from the nearest of that site and its H. r²SCAN and LAK are meta-GGAs, and HSE06 is a screened hybrid. A shift is a core electron's binding energy, as XPS sees it, less its element's mean in the perfect cell. An initial-state shift has no hole, and is that of the depth of r²SCAN's 1s level, for the metals too. A shift with the hole comes from the cost in total energy of taking an electron from one atom's O 1s, In 3d, Ga 2p or Zn 2p shell and out of the cell, while the valence electrons relax, without spin, and the atoms and the other core electrons are held. That cost less the 1s level's depth is set against its mean over eight O, or two atoms of that metal, drawn at random from the perfect cell, and the difference is added to the initial-state shift. A defect's cell is aligned with the perfect one on the levels of the half of the atoms that lie furthest from the defect. The atoms described are any hydroxyl's O, the nearest metal to any H on metal and, where electrons are trapped, the nearby metal or pair of metals whose spheres gain most s electrons in r²SCAN. Beside an H, those must also match the metals that hold the electrons in our DFT code. If that leaves no O or no metal, the most changed one is added, which is that within 4 Å whose 1s level the defect moves most, up or down. In, Ga and Zn count as bonded to O within 2.65, 2.35 and 2.5 Å, and to H within 2.45, 2.2 and 2.25, and H to O within 1.3. An initial-state shift can have the wrong sign beside a defect: in our first 450 or so defects, r²SCAN's hole added 0.4 to 1.0 eV at a hydroxyl, and took 0.3 to 1.0 eV from a metal with trapped electrons, 0.2 ± 0.1 from a hydride's metal and 0.1 ± 0.2 from an O beside a vacancy. Beside a charged defect that was alone, with no free carriers, the shifts would be roughly 0.2 eV higher for each positive charge and lower for each negative one, which can be 100% of them, and that isn't added. The few drawn atoms leave the zero of the shifts with a hole unsure by about 0.04 eV, or 8% of a shift of 0.5 eV. In five defects' cells, a cutoff of 600 eV or four k-points moved r²SCAN's shifts by at most 0.01 eV, or 2% of their mean size. Between gases, such shifts were within about 5% of those of PySCF with all electrons, though each metal had only two or three gases. No larger cell was tried, and no second code has repeated a film. Against hydroxyls' measured O 1s shifts in eight crystalline hydroxides and oxyhydroxides, r²SCAN's were 14% (0.16 eV) off on average, mostly too small, which passes our bar of 25%. LAK's and HSE06's were 12% off. In amorphous InGaZnO₄, ZnGa₂O₄ and ZnAl₂O₄, seven separations of O 1s from a metal's line, less the same in that metal's own oxide, were 92% (0.23 eV) off in r²SCAN, which misses that bar, though the sources themselves scatter by 0.1 to 0.3 eV. The shifts of metal–metal bonds in GaSe and InSe had the right sign and were 33% too small, but are too few for a test. No shift at a vacancy or a hydride was checked. Sites with no such form, which can be most of them, give no value. Two sites that lead to one form count once, and a quantity is over those that have it in all its methods. The methods share their atoms, so they can agree on a difference that is only the sample's scatter."], "members": [{"member": "In:Ga:Zn = 1:0:5, cooled at 30 K/ps", "note": "Over 22 values, with a standard error of about 0.06. In 22, the form is of a sort that usually isn't the lowest at this charge. In 1, the form lies over another that a wider search found at its site. In 5, the form leaves a lasting rearrangement of the film. In 1, the form relaxes to another structure in HSE06.", "r²SCAN": 0.11, "LAK": 0.07, "HSE06": 0.09}, {"member": "In:Ga:Zn = 0:1:5, cooled at 30 K/ps", "note": "Over 26 values, with a standard error of about 0.05. In 9, the form leaves a lasting rearrangement of the film. In 26, the form is of a sort that usually isn't the lowest at this charge.", "r²SCAN": 0.03, "LAK": 0.01, "HSE06": -0.01}], "agreement": {"margin": 0.08, "all methods": {"on_each_member's_sign": {"agree": 0, "disagree": 0, "too_close_to_tell": 2}, "on_each_pair's_order": {"agree": 0, "disagree": 0, "too_close_to_tell": 1}}, "LAK against r²SCAN": {"on_each_member's_sign": {"agree": 0, "disagree": 0, "too_close_to_tell": 2}, "on_each_pair's_order": {"agree": 0, "disagree": 0, "too_close_to_tell": 1}, "mean_difference": -0.03, "mean_absolute_difference_as_percent_of_the_mean_size": null, "mean_absolute_difference_in_changes_between_members_as_percent_of_their_mean_size": null}, "HSE06 against r²SCAN": {"on_each_member's_sign": {"agree": 1, "disagree": 0, "too_close_to_tell": 1}, "on_each_pair's_order": {"agree": 0, "disagree": 0, "too_close_to_tell": 1}, "mean_difference": -0.03, "mean_absolute_difference_as_percent_of_the_mean_size": null, "mean_absolute_difference_in_changes_between_members_as_percent_of_their_mean_size": null}}}, {"quantity": "the mean over a film of the change from the perfect film in the mean initial-state shift of the O other than a hydroxyl's within 4 Å of the defect at charge +1, in eV", "methods_and_checks": ["Plane-wave PAW DFT in VASP 6.6.1, with the potentials In_d, Ga_d_GW, Zn, O and H, at 450 eV, in a periodic amorphous cell of about 72 metal atoms, made self-consistent at the one k-point (¼, ¼, ¼). Each run begins with a rough one in PBEsol, which in a charged cell gives a BRMIX warning, as it starts from neutral atoms. Every run is a single point at a structure that r²SCAN relaxed in our DFT code, in a cell that a learned potential had quenched. A defect's structure is a minimum from a search about one site. It needn't be the lowest there, nor its charge the stable one. The cell has one defect for about 100 O, and a uniform background cancels any charge. Its O are matched to the perfect film's by the least movement, which also names any vacant site, and a distance from the defect is from the nearest of that site and its H. r²SCAN and LAK are meta-GGAs, and HSE06 is a screened hybrid. A shift is a core electron's binding energy, as XPS sees it, less its element's mean in the perfect cell. An initial-state shift has no hole, and is that of the depth of r²SCAN's 1s level, for the metals too. A shift with the hole comes from the cost in total energy of taking an electron from one atom's O 1s, In 3d, Ga 2p or Zn 2p shell and out of the cell, while the valence electrons relax, without spin, and the atoms and the other core electrons are held. That cost less the 1s level's depth is set against its mean over eight O, or two atoms of that metal, drawn at random from the perfect cell, and the difference is added to the initial-state shift. A defect's cell is aligned with the perfect one on the levels of the half of the atoms that lie furthest from the defect. The atoms described are any hydroxyl's O, the nearest metal to any H on metal and, where electrons are trapped, the nearby metal or pair of metals whose spheres gain most s electrons in r²SCAN. Beside an H, those must also match the metals that hold the electrons in our DFT code. If that leaves no O or no metal, the most changed one is added, which is that within 4 Å whose 1s level the defect moves most, up or down. In, Ga and Zn count as bonded to O within 2.65, 2.35 and 2.5 Å, and to H within 2.45, 2.2 and 2.25, and H to O within 1.3. An initial-state shift can have the wrong sign beside a defect: in our first 450 or so defects, r²SCAN's hole added 0.4 to 1.0 eV at a hydroxyl, and took 0.3 to 1.0 eV from a metal with trapped electrons, 0.2 ± 0.1 from a hydride's metal and 0.1 ± 0.2 from an O beside a vacancy. Beside a charged defect that was alone, with no free carriers, the shifts would be roughly 0.2 eV higher for each positive charge and lower for each negative one, which can be 100% of them, and that isn't added. The few drawn atoms leave the zero of the shifts with a hole unsure by about 0.04 eV, or 8% of a shift of 0.5 eV. In five defects' cells, a cutoff of 600 eV or four k-points moved r²SCAN's shifts by at most 0.01 eV, or 2% of their mean size. Between gases, such shifts were within about 5% of those of PySCF with all electrons, though each metal had only two or three gases. No larger cell was tried, and no second code has repeated a film. Against hydroxyls' measured O 1s shifts in eight crystalline hydroxides and oxyhydroxides, r²SCAN's were 14% (0.16 eV) off on average, mostly too small, which passes our bar of 25%. LAK's and HSE06's were 12% off. In amorphous InGaZnO₄, ZnGa₂O₄ and ZnAl₂O₄, seven separations of O 1s from a metal's line, less the same in that metal's own oxide, were 92% (0.23 eV) off in r²SCAN, which misses that bar, though the sources themselves scatter by 0.1 to 0.3 eV. The shifts of metal–metal bonds in GaSe and InSe had the right sign and were 33% too small, but are too few for a test. No shift at a vacancy or a hydride was checked. Sites with no such form, which can be most of them, give no value. Two sites that lead to one form count once, and a quantity is over those that have it in all its methods. The methods share their atoms, so they can agree on a difference that is only the sample's scatter."], "members": [{"member": "In:Ga:Zn = 1:0:5, cooled at 30 K/ps", "note": "Over 27 values, with a standard error of about 0.02. In 12, the form leaves a lasting rearrangement of the film. In 8, the form lies over another that a wider search found at its site.", "r²SCAN": 0.06}, {"member": "In:Ga:Zn = 0:1:5, cooled at 30 K/ps", "note": "Over 28 values, with a standard error of about 0.02. In 10, the form leaves a lasting rearrangement of the film. In 2, the form lies over another that a wider search found at its site.", "r²SCAN": 0.08}]}, {"quantity": "the mean over a film of the change from the perfect film in the mean initial-state shift of the O other than a hydroxyl's within 4 Å of the defect at charge −1 (with two electrons trapped on metals), in eV", "methods_and_checks": ["Plane-wave PAW DFT in VASP 6.6.1, with the potentials In_d, Ga_d_GW, Zn, O and H, at 450 eV, in a periodic amorphous cell of about 72 metal atoms, made self-consistent at the one k-point (¼, ¼, ¼). Each run begins with a rough one in PBEsol, which in a charged cell gives a BRMIX warning, as it starts from neutral atoms. Every run is a single point at a structure that r²SCAN relaxed in our DFT code, in a cell that a learned potential had quenched. A defect's structure is a minimum from a search about one site. It needn't be the lowest there, nor its charge the stable one. The cell has one defect for about 100 O, and a uniform background cancels any charge. Its O are matched to the perfect film's by the least movement, which also names any vacant site, and a distance from the defect is from the nearest of that site and its H. r²SCAN and LAK are meta-GGAs, and HSE06 is a screened hybrid. A shift is a core electron's binding energy, as XPS sees it, less its element's mean in the perfect cell. An initial-state shift has no hole, and is that of the depth of r²SCAN's 1s level, for the metals too. A shift with the hole comes from the cost in total energy of taking an electron from one atom's O 1s, In 3d, Ga 2p or Zn 2p shell and out of the cell, while the valence electrons relax, without spin, and the atoms and the other core electrons are held. That cost less the 1s level's depth is set against its mean over eight O, or two atoms of that metal, drawn at random from the perfect cell, and the difference is added to the initial-state shift. A defect's cell is aligned with the perfect one on the levels of the half of the atoms that lie furthest from the defect. The atoms described are any hydroxyl's O, the nearest metal to any H on metal and, where electrons are trapped, the nearby metal or pair of metals whose spheres gain most s electrons in r²SCAN. Beside an H, those must also match the metals that hold the electrons in our DFT code. If that leaves no O or no metal, the most changed one is added, which is that within 4 Å whose 1s level the defect moves most, up or down. In, Ga and Zn count as bonded to O within 2.65, 2.35 and 2.5 Å, and to H within 2.45, 2.2 and 2.25, and H to O within 1.3. An initial-state shift can have the wrong sign beside a defect: in our first 450 or so defects, r²SCAN's hole added 0.4 to 1.0 eV at a hydroxyl, and took 0.3 to 1.0 eV from a metal with trapped electrons, 0.2 ± 0.1 from a hydride's metal and 0.1 ± 0.2 from an O beside a vacancy. Beside a charged defect that was alone, with no free carriers, the shifts would be roughly 0.2 eV higher for each positive charge and lower for each negative one, which can be 100% of them, and that isn't added. The few drawn atoms leave the zero of the shifts with a hole unsure by about 0.04 eV, or 8% of a shift of 0.5 eV. In five defects' cells, a cutoff of 600 eV or four k-points moved r²SCAN's shifts by at most 0.01 eV, or 2% of their mean size. Between gases, such shifts were within about 5% of those of PySCF with all electrons, though each metal had only two or three gases. No larger cell was tried, and no second code has repeated a film. Against hydroxyls' measured O 1s shifts in eight crystalline hydroxides and oxyhydroxides, r²SCAN's were 14% (0.16 eV) off on average, mostly too small, which passes our bar of 25%. LAK's and HSE06's were 12% off. In amorphous InGaZnO₄, ZnGa₂O₄ and ZnAl₂O₄, seven separations of O 1s from a metal's line, less the same in that metal's own oxide, were 92% (0.23 eV) off in r²SCAN, which misses that bar, though the sources themselves scatter by 0.1 to 0.3 eV. The shifts of metal–metal bonds in GaSe and InSe had the right sign and were 33% too small, but are too few for a test. No shift at a vacancy or a hydride was checked. Sites with no such form, which can be most of them, give no value. Two sites that lead to one form count once, and a quantity is over those that have it in all its methods. The methods share their atoms, so they can agree on a difference that is only the sample's scatter."], "members": [{"member": "In:Ga:Zn = 1:0:5, cooled at 30 K/ps", "note": "Over 24 values, with a standard error of about 0.02. In 24, the form is of a sort that in HSE06 is almost never as stable as charge +1, except in Ga-rich films with no In. In 19, the form is shallow in r²SCAN, and may ionise in a larger cell. In 11, the form leaves a lasting rearrangement of the film. In 5, the form lies over another that a wider search found at its site.", "r²SCAN": -0.04}, {"member": "In:Ga:Zn = 0:1:5, cooled at 30 K/ps", "note": "Over 30 values, with a standard error of about 0.02. In 21, the form leaves a lasting rearrangement of the film. In 30, the form is of a sort that in HSE06 is almost never as stable as charge +1, except in Ga-rich films with no In. In 6, the form lies over another that a wider search found at its site. In 14, the form is shallow in r²SCAN, and may ionise in a larger cell.", "r²SCAN": -0.04}]}, {"quantity": "the mean over a film of the change from the perfect film in the mean initial-state shift of the O within 4 Å of the defect at charge −1, in eV", "methods_and_checks": ["Plane-wave PAW DFT in VASP 6.6.1, with the potentials In_d, Ga_d_GW, Zn, O and H, at 450 eV, in a periodic amorphous cell of about 72 metal atoms, made self-consistent at the one k-point (¼, ¼, ¼). Each run begins with a rough one in PBEsol, which in a charged cell gives a BRMIX warning, as it starts from neutral atoms. Every run is a single point at a structure that r²SCAN relaxed in our DFT code, in a cell that a learned potential had quenched. A defect's structure is a minimum from a search about one site. It needn't be the lowest there, nor its charge the stable one. The cell has one defect for about 100 O, and a uniform background cancels any charge. Its O are matched to the perfect film's by the least movement, which also names any vacant site, and a distance from the defect is from the nearest of that site and its H. r²SCAN and LAK are meta-GGAs, and HSE06 is a screened hybrid. A shift is a core electron's binding energy, as XPS sees it, less its element's mean in the perfect cell. An initial-state shift has no hole, and is that of the depth of r²SCAN's 1s level, for the metals too. A shift with the hole comes from the cost in total energy of taking an electron from one atom's O 1s, In 3d, Ga 2p or Zn 2p shell and out of the cell, while the valence electrons relax, without spin, and the atoms and the other core electrons are held. That cost less the 1s level's depth is set against its mean over eight O, or two atoms of that metal, drawn at random from the perfect cell, and the difference is added to the initial-state shift. A defect's cell is aligned with the perfect one on the levels of the half of the atoms that lie furthest from the defect. The atoms described are any hydroxyl's O, the nearest metal to any H on metal and, where electrons are trapped, the nearby metal or pair of metals whose spheres gain most s electrons in r²SCAN. Beside an H, those must also match the metals that hold the electrons in our DFT code. If that leaves no O or no metal, the most changed one is added, which is that within 4 Å whose 1s level the defect moves most, up or down. In, Ga and Zn count as bonded to O within 2.65, 2.35 and 2.5 Å, and to H within 2.45, 2.2 and 2.25, and H to O within 1.3. An initial-state shift can have the wrong sign beside a defect: in our first 450 or so defects, r²SCAN's hole added 0.4 to 1.0 eV at a hydroxyl, and took 0.3 to 1.0 eV from a metal with trapped electrons, 0.2 ± 0.1 from a hydride's metal and 0.1 ± 0.2 from an O beside a vacancy. Beside a charged defect that was alone, with no free carriers, the shifts would be roughly 0.2 eV higher for each positive charge and lower for each negative one, which can be 100% of them, and that isn't added. The few drawn atoms leave the zero of the shifts with a hole unsure by about 0.04 eV, or 8% of a shift of 0.5 eV. In five defects' cells, a cutoff of 600 eV or four k-points moved r²SCAN's shifts by at most 0.01 eV, or 2% of their mean size. Between gases, such shifts were within about 5% of those of PySCF with all electrons, though each metal had only two or three gases. No larger cell was tried, and no second code has repeated a film. Against hydroxyls' measured O 1s shifts in eight crystalline hydroxides and oxyhydroxides, r²SCAN's were 14% (0.16 eV) off on average, mostly too small, which passes our bar of 25%. LAK's and HSE06's were 12% off. In amorphous InGaZnO₄, ZnGa₂O₄ and ZnAl₂O₄, seven separations of O 1s from a metal's line, less the same in that metal's own oxide, were 92% (0.23 eV) off in r²SCAN, which misses that bar, though the sources themselves scatter by 0.1 to 0.3 eV. The shifts of metal–metal bonds in GaSe and InSe had the right sign and were 33% too small, but are too few for a test. No shift at a vacancy or a hydride was checked. Sites with no such form, which can be most of them, give no value. Two sites that lead to one form count once, and a quantity is over those that have it in all its methods. The methods share their atoms, so they can agree on a difference that is only the sample's scatter."], "members": [{"member": "In:Ga:Zn = 1:0:5, cooled at 30 K/ps", "note": "Over 24 values, with a standard error of about 0.02. In 24, the form is of a sort that usually isn't the lowest at this charge. In 1, the form lies over another that a wider search found at its site. In 6, the form leaves a lasting rearrangement of the film. In 1, the form relaxes to another structure in HSE06.", "r²SCAN": -0.08}, {"member": "In:Ga:Zn = 0:1:5, cooled at 30 K/ps", "note": "Over 27 values, with a standard error of about 0.02. In 10, the form leaves a lasting rearrangement of the film. In 27, the form is of a sort that usually isn't the lowest at this charge.", "r²SCAN": -0.12}]}, {"quantity": "the mean over a film of the change from the perfect film in the number of the cell's O other than a hydroxyl's with an initial-state shift of over +0.8 eV at charge +1", "methods_and_checks": ["Plane-wave PAW DFT in VASP 6.6.1, with the potentials In_d, Ga_d_GW, Zn, O and H, at 450 eV, in a periodic amorphous cell of about 72 metal atoms, made self-consistent at the one k-point (¼, ¼, ¼). Each run begins with a rough one in PBEsol, which in a charged cell gives a BRMIX warning, as it starts from neutral atoms. Every run is a single point at a structure that r²SCAN relaxed in our DFT code, in a cell that a learned potential had quenched. A defect's structure is a minimum from a search about one site. It needn't be the lowest there, nor its charge the stable one. The cell has one defect for about 100 O, and a uniform background cancels any charge. Its O are matched to the perfect film's by the least movement, which also names any vacant site, and a distance from the defect is from the nearest of that site and its H. r²SCAN and LAK are meta-GGAs, and HSE06 is a screened hybrid. A shift is a core electron's binding energy, as XPS sees it, less its element's mean in the perfect cell. An initial-state shift has no hole, and is that of the depth of r²SCAN's 1s level, for the metals too. A shift with the hole comes from the cost in total energy of taking an electron from one atom's O 1s, In 3d, Ga 2p or Zn 2p shell and out of the cell, while the valence electrons relax, without spin, and the atoms and the other core electrons are held. That cost less the 1s level's depth is set against its mean over eight O, or two atoms of that metal, drawn at random from the perfect cell, and the difference is added to the initial-state shift. A defect's cell is aligned with the perfect one on the levels of the half of the atoms that lie furthest from the defect. The atoms described are any hydroxyl's O, the nearest metal to any H on metal and, where electrons are trapped, the nearby metal or pair of metals whose spheres gain most s electrons in r²SCAN. Beside an H, those must also match the metals that hold the electrons in our DFT code. If that leaves no O or no metal, the most changed one is added, which is that within 4 Å whose 1s level the defect moves most, up or down. In, Ga and Zn count as bonded to O within 2.65, 2.35 and 2.5 Å, and to H within 2.45, 2.2 and 2.25, and H to O within 1.3. An initial-state shift can have the wrong sign beside a defect: in our first 450 or so defects, r²SCAN's hole added 0.4 to 1.0 eV at a hydroxyl, and took 0.3 to 1.0 eV from a metal with trapped electrons, 0.2 ± 0.1 from a hydride's metal and 0.1 ± 0.2 from an O beside a vacancy. Beside a charged defect that was alone, with no free carriers, the shifts would be roughly 0.2 eV higher for each positive charge and lower for each negative one, which can be 100% of them, and that isn't added. The few drawn atoms leave the zero of the shifts with a hole unsure by about 0.04 eV, or 8% of a shift of 0.5 eV. In five defects' cells, a cutoff of 600 eV or four k-points moved r²SCAN's shifts by at most 0.01 eV, or 2% of their mean size. Between gases, such shifts were within about 5% of those of PySCF with all electrons, though each metal had only two or three gases. No larger cell was tried, and no second code has repeated a film. Against hydroxyls' measured O 1s shifts in eight crystalline hydroxides and oxyhydroxides, r²SCAN's were 14% (0.16 eV) off on average, mostly too small, which passes our bar of 25%. LAK's and HSE06's were 12% off. In amorphous InGaZnO₄, ZnGa₂O₄ and ZnAl₂O₄, seven separations of O 1s from a metal's line, less the same in that metal's own oxide, were 92% (0.23 eV) off in r²SCAN, which misses that bar, though the sources themselves scatter by 0.1 to 0.3 eV. The shifts of metal–metal bonds in GaSe and InSe had the right sign and were 33% too small, but are too few for a test. No shift at a vacancy or a hydride was checked. Sites with no such form, which can be most of them, give no value. Two sites that lead to one form count once, and a quantity is over those that have it in all its methods. The methods share their atoms, so they can agree on a difference that is only the sample's scatter."], "members": [{"member": "In:Ga:Zn = 1:0:5, cooled at 30 K/ps", "note": "Over 27 values, with a standard error of about 0.000. In 12, the form leaves a lasting rearrangement of the film. In 8, the form lies over another that a wider search found at its site.", "r²SCAN": 0.0}, {"member": "In:Ga:Zn = 0:1:5, cooled at 30 K/ps", "note": "Over 28 values, with a standard error of about 0.08. In 10, the form leaves a lasting rearrangement of the film. In 2, the form lies over another that a wider search found at its site.", "r²SCAN": 0.21}]}, {"quantity": "the mean over a film of the change from the perfect film in the number of the cell's O other than a hydroxyl's with an initial-state shift of over +0.8 eV at charge −1 (with two electrons trapped on metals)", "methods_and_checks": ["Plane-wave PAW DFT in VASP 6.6.1, with the potentials In_d, Ga_d_GW, Zn, O and H, at 450 eV, in a periodic amorphous cell of about 72 metal atoms, made self-consistent at the one k-point (¼, ¼, ¼). Each run begins with a rough one in PBEsol, which in a charged cell gives a BRMIX warning, as it starts from neutral atoms. Every run is a single point at a structure that r²SCAN relaxed in our DFT code, in a cell that a learned potential had quenched. A defect's structure is a minimum from a search about one site. It needn't be the lowest there, nor its charge the stable one. The cell has one defect for about 100 O, and a uniform background cancels any charge. Its O are matched to the perfect film's by the least movement, which also names any vacant site, and a distance from the defect is from the nearest of that site and its H. r²SCAN and LAK are meta-GGAs, and HSE06 is a screened hybrid. A shift is a core electron's binding energy, as XPS sees it, less its element's mean in the perfect cell. An initial-state shift has no hole, and is that of the depth of r²SCAN's 1s level, for the metals too. A shift with the hole comes from the cost in total energy of taking an electron from one atom's O 1s, In 3d, Ga 2p or Zn 2p shell and out of the cell, while the valence electrons relax, without spin, and the atoms and the other core electrons are held. That cost less the 1s level's depth is set against its mean over eight O, or two atoms of that metal, drawn at random from the perfect cell, and the difference is added to the initial-state shift. A defect's cell is aligned with the perfect one on the levels of the half of the atoms that lie furthest from the defect. The atoms described are any hydroxyl's O, the nearest metal to any H on metal and, where electrons are trapped, the nearby metal or pair of metals whose spheres gain most s electrons in r²SCAN. Beside an H, those must also match the metals that hold the electrons in our DFT code. If that leaves no O or no metal, the most changed one is added, which is that within 4 Å whose 1s level the defect moves most, up or down. In, Ga and Zn count as bonded to O within 2.65, 2.35 and 2.5 Å, and to H within 2.45, 2.2 and 2.25, and H to O within 1.3. An initial-state shift can have the wrong sign beside a defect: in our first 450 or so defects, r²SCAN's hole added 0.4 to 1.0 eV at a hydroxyl, and took 0.3 to 1.0 eV from a metal with trapped electrons, 0.2 ± 0.1 from a hydride's metal and 0.1 ± 0.2 from an O beside a vacancy. Beside a charged defect that was alone, with no free carriers, the shifts would be roughly 0.2 eV higher for each positive charge and lower for each negative one, which can be 100% of them, and that isn't added. The few drawn atoms leave the zero of the shifts with a hole unsure by about 0.04 eV, or 8% of a shift of 0.5 eV. In five defects' cells, a cutoff of 600 eV or four k-points moved r²SCAN's shifts by at most 0.01 eV, or 2% of their mean size. Between gases, such shifts were within about 5% of those of PySCF with all electrons, though each metal had only two or three gases. No larger cell was tried, and no second code has repeated a film. Against hydroxyls' measured O 1s shifts in eight crystalline hydroxides and oxyhydroxides, r²SCAN's were 14% (0.16 eV) off on average, mostly too small, which passes our bar of 25%. LAK's and HSE06's were 12% off. In amorphous InGaZnO₄, ZnGa₂O₄ and ZnAl₂O₄, seven separations of O 1s from a metal's line, less the same in that metal's own oxide, were 92% (0.23 eV) off in r²SCAN, which misses that bar, though the sources themselves scatter by 0.1 to 0.3 eV. The shifts of metal–metal bonds in GaSe and InSe had the right sign and were 33% too small, but are too few for a test. No shift at a vacancy or a hydride was checked. Sites with no such form, which can be most of them, give no value. Two sites that lead to one form count once, and a quantity is over those that have it in all its methods. The methods share their atoms, so they can agree on a difference that is only the sample's scatter."], "members": [{"member": "In:Ga:Zn = 1:0:5, cooled at 30 K/ps", "note": "Over 24 values, with a standard error of about 0.08. In 24, the form is of a sort that in HSE06 is almost never as stable as charge +1, except in Ga-rich films with no In. In 19, the form is shallow in r²SCAN, and may ionise in a larger cell. In 11, the form leaves a lasting rearrangement of the film. In 5, the form lies over another that a wider search found at its site.", "r²SCAN": -0.08}, {"member": "In:Ga:Zn = 0:1:5, cooled at 30 K/ps", "note": "Over 30 values, with a standard error of about 0.16. In 21, the form leaves a lasting rearrangement of the film. In 30, the form is of a sort that in HSE06 is almost never as stable as charge +1, except in Ga-rich films with no In. In 6, the form lies over another that a wider search found at its site. In 14, the form is shallow in r²SCAN, and may ionise in a larger cell.", "r²SCAN": -0.2}]}, {"quantity": "the mean over a film of the change from the perfect film in the number of the cell's O with an initial-state shift of over +0.8 eV at charge −1", "methods_and_checks": ["Plane-wave PAW DFT in VASP 6.6.1, with the potentials In_d, Ga_d_GW, Zn, O and H, at 450 eV, in a periodic amorphous cell of about 72 metal atoms, made self-consistent at the one k-point (¼, ¼, ¼). Each run begins with a rough one in PBEsol, which in a charged cell gives a BRMIX warning, as it starts from neutral atoms. Every run is a single point at a structure that r²SCAN relaxed in our DFT code, in a cell that a learned potential had quenched. A defect's structure is a minimum from a search about one site. It needn't be the lowest there, nor its charge the stable one. The cell has one defect for about 100 O, and a uniform background cancels any charge. Its O are matched to the perfect film's by the least movement, which also names any vacant site, and a distance from the defect is from the nearest of that site and its H. r²SCAN and LAK are meta-GGAs, and HSE06 is a screened hybrid. A shift is a core electron's binding energy, as XPS sees it, less its element's mean in the perfect cell. An initial-state shift has no hole, and is that of the depth of r²SCAN's 1s level, for the metals too. A shift with the hole comes from the cost in total energy of taking an electron from one atom's O 1s, In 3d, Ga 2p or Zn 2p shell and out of the cell, while the valence electrons relax, without spin, and the atoms and the other core electrons are held. That cost less the 1s level's depth is set against its mean over eight O, or two atoms of that metal, drawn at random from the perfect cell, and the difference is added to the initial-state shift. A defect's cell is aligned with the perfect one on the levels of the half of the atoms that lie furthest from the defect. The atoms described are any hydroxyl's O, the nearest metal to any H on metal and, where electrons are trapped, the nearby metal or pair of metals whose spheres gain most s electrons in r²SCAN. Beside an H, those must also match the metals that hold the electrons in our DFT code. If that leaves no O or no metal, the most changed one is added, which is that within 4 Å whose 1s level the defect moves most, up or down. In, Ga and Zn count as bonded to O within 2.65, 2.35 and 2.5 Å, and to H within 2.45, 2.2 and 2.25, and H to O within 1.3. An initial-state shift can have the wrong sign beside a defect: in our first 450 or so defects, r²SCAN's hole added 0.4 to 1.0 eV at a hydroxyl, and took 0.3 to 1.0 eV from a metal with trapped electrons, 0.2 ± 0.1 from a hydride's metal and 0.1 ± 0.2 from an O beside a vacancy. Beside a charged defect that was alone, with no free carriers, the shifts would be roughly 0.2 eV higher for each positive charge and lower for each negative one, which can be 100% of them, and that isn't added. The few drawn atoms leave the zero of the shifts with a hole unsure by about 0.04 eV, or 8% of a shift of 0.5 eV. In five defects' cells, a cutoff of 600 eV or four k-points moved r²SCAN's shifts by at most 0.01 eV, or 2% of their mean size. Between gases, such shifts were within about 5% of those of PySCF with all electrons, though each metal had only two or three gases. No larger cell was tried, and no second code has repeated a film. Against hydroxyls' measured O 1s shifts in eight crystalline hydroxides and oxyhydroxides, r²SCAN's were 14% (0.16 eV) off on average, mostly too small, which passes our bar of 25%. LAK's and HSE06's were 12% off. In amorphous InGaZnO₄, ZnGa₂O₄ and ZnAl₂O₄, seven separations of O 1s from a metal's line, less the same in that metal's own oxide, were 92% (0.23 eV) off in r²SCAN, which misses that bar, though the sources themselves scatter by 0.1 to 0.3 eV. The shifts of metal–metal bonds in GaSe and InSe had the right sign and were 33% too small, but are too few for a test. No shift at a vacancy or a hydride was checked. Sites with no such form, which can be most of them, give no value. Two sites that lead to one form count once, and a quantity is over those that have it in all its methods. The methods share their atoms, so they can agree on a difference that is only the sample's scatter."], "members": [{"member": "In:Ga:Zn = 1:0:5, cooled at 30 K/ps", "note": "Over 24 values, with a standard error of about 0.04. In 24, the form is of a sort that usually isn't the lowest at this charge. In 1, the form lies over another that a wider search found at its site. In 6, the form leaves a lasting rearrangement of the film. In 1, the form relaxes to another structure in HSE06.", "r²SCAN": -0.04}, {"member": "In:Ga:Zn = 0:1:5, cooled at 30 K/ps", "note": "Over 27 values, with a standard error of about 0.10. In 10, the form leaves a lasting rearrangement of the film. In 27, the form is of a sort that usually isn't the lowest at this charge.", "r²SCAN": -0.15}]}]}